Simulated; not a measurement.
{"formula": "K2Cu(SO4)2·6H2O", "space_group": "P2_1/c", "property": "band gap and magnetic moments under pressure", "method": {"name": "r²SCAN, from cells of slightly less and more volume with the shape and atoms relaxed, at 0 K", "program": "dft", "known_error": "In our tests of r²SCAN on nine mostly stiff crystals without moments, the gap's dE/d ln V was on average 1.0 eV from the measured one and its dE/dP 7 meV per GPa, though a soft crystal's error per GPa can be many times that, and those tests say nothing of a magnet's slopes."}, "notes": ["The remaining notes are on the crystal's structure and ground state.", "r²SCAN can choose the wrong magnetic order, or give one to a crystal that really has none."], "caution": "The crystal's structure or ground state is in some doubt; see the notes after the results.", "values": {"gap_slope_with_pressure_meV_per_GPa": -65.5, "gap_slope_with_log_volume_eV": 1.76, "least_direct_gap_slope_with_log_volume_eV": 1.75, "log_moment_slope_with_log_volume": null, "hydrostatic_bulk_modulus_GPa": 26.9}, "structure": {"cell": {"a": 6.14, "b": 12.02, "c": 9.034, "beta": 104.18}, "sites": [["K", "4e", 0.3425, 0.1542, 0.6206], ["Cu", "2a", 0, 0, 0], ["H", "4e", -0.0019, 0.1961, 0.8335], ["H", "4e", 0.0763, 0.604, 0.7895], ["H", "4e", 0.0836, 0.1221, 0.2397], ["H", "4e", 0.3148, 0.0868, 0.2037], ["H", "4e", 0.3183, 0.6417, 0.534], ["H", "4e", 0.3283, 0.5585, 0.3997], ["S", "4e", 0.2823, 0.6335, 0.1023], ["O", "4e", 0.0375, 0.1219, 0.8044], ["O", "4e", 0.055, 0.6642, 0.1193], ["O", "4e", 0.1602, 0.112, 0.1571], ["O", "4e", 0.2654, 0.5714, 0.9594], ["O", "4e", 0.2886, 0.564, 0.499], ["O", "4e", 0.3972, 0.5617, 0.2328], ["O", "4e", 0.4196, 0.7355, 0.1039]], "relaxed_in": "r²SCAN", "starting_structure": "a measured one from the Crystallography Open Database"}, "ground_state": {"method": "r²SCAN", "program": "dft", "energy_above_hull_meV_per_atom": 0, "band_gap_eV": 1.45, "magnetic_order": "ferromagnetic", "kind_of_order_is_decided_in_this_method": false}, "notes_on_the_results": {"notes": ["With 2% less and more volume (steps of 0.02 in ln V), and the shape and atoms relaxed, in the same magnetic order, the pressure changes by +0.57 and −0.50 GPa, which is a bulk modulus of 26.9 GPa. Each 1% of volume changes a by 0.23%, b by 0.39% and c by 0.35%, and the angles too.", "The r²SCAN gap changes by −33 meV when squeezed and by +37 meV when stretched, so dE/d ln V is 1.76 eV and dE/dP is −65.5 meV per GPa.", "The gap stays direct, so the least direct gap has nearly the same slope.", "The moments are too weak for a slope, at 0.035 μB per atom. From the squeezed cell to the stretched one, the integral of the spin density's size is 0.035, 0.035 and 0.035 μB per atom.", "The remaining notes are on the crystal's structure and ground state.", "The magnetic order is undecided, since the lowest states are too close to rank with confidence.", "Without a U, the gap in r²SCAN of a compound with moments on an open d shell can be several times too narrow."]}, "run_times": {"this_property": ["r²SCAN relaxation in a fixed cell, 9 runs (62 atoms, 60 k-points, spin-polarised): from 62 s (4 steps) to 4.0 min (6 steps) on 16 vCPUs, summing to 19 min.", "r²SCAN single point with band energies, 3 runs (62 atoms, 60 k-points, bands at 40 k-points, spin-polarised): 51 to 66 s each on 16 vCPUs, summing to 3.0 min.", "Together these used 5.9 vCPU-hours."]}}